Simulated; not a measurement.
{"film": "amorphous InGaZnO₄ of low density (5.24 g/cm³)", "defect": "none", "method": "Plane-wave PAW DFT in VASP 6.6.1, with the potentials In_d, Ga_d_GW, Zn, O and H, at 450 eV, in a periodic amorphous cell of about 72 metal atoms, made self-consistent at the one k-point (¼, ¼, ¼). Each run begins with a rough one in PBEsol, which in a charged cell gives a BRMIX warning, as it starts from neutral atoms. Every run is a single point at a structure that r²SCAN relaxed in our DFT code, in a cell that a learned potential had quenched. r²SCAN and LAK are meta-GGAs, and HSE06 is a screened hybrid. A quadrupole coupling, as NMR sees it, is C_Q = eQV_zz/h, where V_zz is the largest principal value in size of the electric field gradient at the nucleus, with the atoms at rest and no spin. η is that tensor's asymmetry, from 0 to 1, and near 1 the sign of C_Q means little. Q is 2.85783 for ²H, −25.58 for ¹⁷O, 772 for ¹¹⁵In, 107 for ⁷¹Ga and 122 for ⁶⁷Zn, in mb (Pyykkö, Mol. Phys. 116, 1328, 2018), the last good to 8%. The cores are frozen, so their polarisation is left out. Semicore r²SCAN frees the s and p shells under the metals' d shells, with their _sv_GW potentials at 520 eV. In, Ga and Zn count as bonded to O within 2.65, 2.35 and 2.5 Å, and to H within 2.45, 2.2 and 2.25, and H to O within 1.3.", "film's_making": "The film is modelled by 8 cubic, periodic and stoichiometric cells of 168 atoms, with no surface and no hydrogen of their own. A learned potential cooled each from a melt, at 10 K/ps from 1,900 to 700 K, in a swollen box that it then released, which left it less dense, with wider voids. r²SCAN relaxed the cells to zero pressure, though a cube keeps a shear stress of about 1 GPa, and aged them: it put a vacancy (neutral, and +2) or a proton at each O, or a hydride beside each metal atom, relaxed, undid that and relaxed again, and kept any form that was over 0.04 eV lower with no O–O or metal–metal bond. A wider search can still find lower ones. A sputtered or ALD film isn't made so, and its structure may differ.", "known_errors": "Against PySCF's r²SCAN with all electrons in 11 small molecules, the gradients at In, Ga and Zn were on average 10 to 12% too small with the usual potentials, and 2 to 4% with semicore ones, which free the next s and p shells. With either they were about 4% too small at O, and 3% too large at H. In four cells of amorphous InGaZnO₄, semicore potentials raised In's by 10%, Ga's by 9% and Zn's by 4%. No value here is corrected for that. In five defects' cells with the usual potentials, a cutoff of 600 eV or four k-points moved an element's in r²SCAN by under 1% on average. No larger cell was tried, and no second code has repeated a film.", "lab_check": "Against seven measured couplings of Zn, Ga and O in crystalline oxides and hydroxides, r²SCAN's median miss was 20%, which misses our bar of 15%, LAK's 20% and HSE06's 18%. r²SCAN's were 20 to 26% too small at three Ga, 43% at the one Zn, and up to 17% too large at three O. With semicore potentials, which we tried afterwards, its median miss was 18%. We found none at In or H, or in a film.", "series": "Quadrupole couplings: perfect cells of amorphous InGaZnO₄ of low density (5.24 g/cm³)", "cell": {"name": "cell 3", "atoms": "In24 Ga24 Zn24 O96", "side_Å": 13.47, "film's_density_g/cm³": 5.24}, "¹¹⁵In": {"columns": "the atom (and its neighbours), its shortest and longest bonds in Å, C_Q in MHz in r²SCAN, LAK, HSE06 and semicore r²SCAN, and η in r²SCAN", "rows": ["0 (6 O) 2.10 2.31 -154 -152 -162 -155 0.17", "1 (5 O) 2.05 2.23 -265 -263 -281 -289 0.47", "2 (6 O) 2.06 2.40 -129 -129 -135 -160 0.47", "3 (5 O) 2.06 2.36 213 210 224 230 0.61", "4 (5 O) 2.07 2.35 -214 -212 -227 -219 0.29", "5 (6 O) 2.07 2.64 224 220 236 247 0.88", "6 (4 O) 2.04 2.09 221 219 233 243 0.40", "7 (5 O) 2.06 2.29 -278 -273 -295 -301 0.89", "8 (5 O) 2.05 2.33 195 193 206 206 0.95", "9 (5 O) 2.04 2.29 144 143 152 156 0.96", "10 (5 O) 2.05 2.30 -107 -105 -111 -119 0.88", "11 (5 O) 2.02 2.38 -371 -367 -392 -390 0.58", "12 (5 O) 2.00 2.64 357 353 376 398 0.65", "13 (6 O) 2.10 2.26 -151 -150 -158 -168 0.90", "14 (5 O) 2.05 2.28 207 203 219 235 0.49", "15 (6 O) 2.05 2.41 239 236 252 255 0.13", "16 (5 O) 2.02 2.53 -391 -388 -417 -422 0.40", "17 (5 O) 2.01 2.23 -351 -350 -370 -373 0.73", "18 (5 O) 2.09 2.17 249 245 261 284 0.26", "19 (4 O) 1.99 2.14 -297 -291 -316 -315 0.89", "20 (5 O) 2.02 2.24 -194 -192 -208 -201 0.43", "21 (5 O) 2.05 2.35 113 111 119 121 0.68", "22 (6 O) 2.06 2.34 236 234 249 249 0.94", "23 (6 O) 2.06 2.32 -113 -111 -119 -114 0.48"], "mean_size_of_C_Q_MHz": {"all": {"r²SCAN": 226, "LAK": 223, "HSE06": 238, "semicore r²SCAN": 244}, "the 15 with 5 O": {"r²SCAN": 243, "LAK": 241, "HSE06": 257, "semicore r²SCAN": 263}, "the 7 with 6 O": {"r²SCAN": 178, "LAK": 176, "HSE06": 187, "semicore r²SCAN": 193}}}, "⁷¹Ga": {"columns": "the atom (and its neighbours), its shortest and longest bonds in Å, C_Q in MHz in r²SCAN, LAK, HSE06 and semicore r²SCAN, and η in r²SCAN", "rows": ["24 (4 O) 1.79 1.89 14.4 14.6 15.0 15.7 0.53", "25 (4 O) 1.82 1.86 -15.3 -15.4 -16.1 -17.3 0.75", "26 (4 O) 1.79 1.90 15.0 15.2 15.7 16.1 0.44", "27 (4 O) 1.82 1.88 15.6 15.7 16.4 16.7 0.57", "28 (4 O) 1.79 1.90 13.9 14.1 14.6 15.3 0.94", "29 (4 O) 1.81 1.92 25.9 25.8 26.7 27.6 0.54", "30 (4 O) 1.82 1.96 23.0 23.0 23.7 24.8 0.28", "31 (4 O) 1.80 1.87 -15.4 -15.6 -16.2 -16.2 0.89", "32 (4 O) 1.81 1.88 -8.9 -9.0 -9.0 -9.9 0.65", "33 (4 O) 1.82 1.88 14.3 14.3 14.9 15.3 0.48", "34 (4 O) 1.82 1.95 -18.3 -18.4 -19.2 -19.8 0.99", "35 (4 O) 1.83 1.85 -11.5 -11.6 -12.0 -12.1 0.83", "36 (4 O) 1.76 2.08 37.2 37.3 38.5 40.3 0.67", "37 (5 O) 1.86 2.09 -10.2 -10.3 -10.6 -11.1 0.83", "38 (5 O) 1.84 2.29 -8.7 -8.6 -8.8 -9.1 0.84", "39 (4 O) 1.82 1.93 24.5 24.5 25.4 26.4 0.47", "40 (4 O) 1.79 1.86 -16.1 -16.1 -16.7 -17.5 0.12", "41 (4 O) 1.83 1.86 10.3 10.3 10.5 10.9 0.35", "42 (5 O) 1.83 2.04 -25.2 -25.4 -26.4 -27.8 0.45", "43 (4 O) 1.80 1.93 19.2 19.2 20.0 20.5 0.79", "44 (4 O) 1.81 1.88 -11.8 -11.8 -12.4 -13.1 0.82", "45 (4 O) 1.81 1.88 -12.5 -12.4 -12.8 -13.4 0.75", "46 (4 O) 1.80 1.90 19.3 19.3 20.1 21.0 0.65", "47 (4 O) 1.81 1.88 14.4 14.3 14.9 15.6 0.91"], "mean_size_of_C_Q_MHz": {"all": {"r²SCAN": 16.7, "LAK": 16.8, "HSE06": 17.4, "semicore r²SCAN": 18.1}, "the 21 with 4 O": {"r²SCAN": 17.0, "LAK": 17.0, "HSE06": 17.7, "semicore r²SCAN": 18.4}, "the 3 with 5 O": {"r²SCAN": 14.7, "LAK": 14.8, "HSE06": 15.2, "semicore r²SCAN": 16.0}}}, "⁶⁷Zn": {"columns": "the atom (and its neighbours), its shortest and longest bonds in Å, C_Q in MHz in r²SCAN, LAK, HSE06 and semicore r²SCAN, and η in r²SCAN", "rows": ["48 (4 O) 1.89 2.02 22.1 22.4 22.5 22.2 0.73", "49 (4 O) 1.86 2.38 42.4 43.1 43.3 43.5 0.46", "50 (4 O) 1.89 2.10 24.1 24.7 24.7 24.7 0.70", "51 (4 O) 1.90 2.06 13.3 13.3 13.7 14.9 0.88", "52 (4 O) 1.92 2.09 -20.9 -21.1 -22.0 -20.6 0.86", "53 (4 O) 1.87 2.14 29.7 30.1 30.2 30.2 0.19", "54 (3 O) 1.87 1.96 46.3 47.0 46.9 48.7 0.45", "55 (3 O) 1.85 1.91 53.8 54.7 54.4 55.1 0.32", "56 (4 O) 1.89 2.18 28.4 28.6 29.1 29.2 0.72", "57 (4 O) 1.89 2.17 29.7 29.9 30.3 31.0 0.08", "58 (4 O) 1.94 2.05 29.8 30.5 30.3 31.1 0.48", "59 (5 O) 1.96 2.22 23.7 24.3 24.1 25.3 0.56", "60 (4 O) 1.89 2.22 36.7 37.1 37.1 37.3 0.25", "61 (4 O) 1.92 2.01 38.2 38.9 38.4 39.2 0.42", "62 (4 O) 1.87 2.02 29.8 30.4 30.4 30.5 0.57", "63 (4 O) 1.91 2.22 31.5 31.9 32.3 32.4 0.92", "64 (4 O) 1.92 2.03 21.6 22.1 -22.4 -22.8 0.99", "65 (4 O) 1.88 2.43 41.4 42.2 42.2 43.4 0.41", "66 (4 O) 1.88 2.13 -24.9 -25.1 -26.2 -25.4 0.69", "67 (4 O) 1.88 2.36 33.3 33.9 33.7 34.7 0.45", "68 (4 O) 1.90 2.01 -14.9 -15.0 -15.7 -14.7 0.30", "69 (4 O) 1.93 2.07 19.5 19.9 20.0 20.5 0.80", "70 (4 O) 1.86 2.12 25.7 26.3 26.6 25.9 0.83", "71 (4 O) 1.91 2.18 27.3 27.6 27.8 27.7 0.83"], "mean_size_of_C_Q_MHz": {"all": {"r²SCAN": 29.5, "LAK": 30.0, "HSE06": 30.2, "semicore r²SCAN": 30.5}, "the 21 with 4 O": {"r²SCAN": 27.9, "LAK": 28.3, "HSE06": 28.5, "semicore r²SCAN": 28.7}}}, "¹⁷O": {"columns": "the atom (and its neighbours), its shortest and longest bonds in Å, C_Q in MHz in r²SCAN, LAK, HSE06 and semicore r²SCAN, and η in r²SCAN", "rows": ["72 (Ga2Zn) 1.88 2.00 5.35 5.08 5.44 5.35 0.10", "73 (In2GaZn) 1.83 2.36 -2.52 -2.20 -2.72 -2.53 0.56", "74 (In2Zn) 1.90 2.09 3.91 3.51 4.17 3.91 0.20", "75 (In2Ga) 1.82 2.14 4.84 4.39 5.13 4.85 0.43", "76 (InGa2) 1.83 2.20 6.42 6.00 6.62 6.44 0.65", "77 (InZn3) 1.92 2.07 1.54 1.43 1.61 1.53 0.82", "78 (InGaZn) 1.83 2.05 4.91 4.45 5.10 4.91 0.26", "79 (In3Zn) 2.07 2.25 -2.99 -2.74 -3.18 -2.96 0.59", "80 (In3) 2.06 2.13 -4.96 -4.53 5.24 4.95 0.99", "81 (InZn3) 1.88 2.20 -2.59 -2.35 -2.75 -2.61 0.72", "82 (InGa2) 1.81 2.20 4.73 4.33 4.98 4.74 0.90", "83 (In2Zn2) 1.92 2.23 1.98 1.85 2.14 1.98 0.87", "84 (In2Zn) 1.99 2.11 3.42 3.22 3.52 3.39 0.67", "85 (GaZn2) 1.85 1.99 5.04 4.65 5.22 5.04 0.69", "86 (In2Zn2) 1.98 2.36 2.41 2.33 2.56 2.40 0.95", "87 (InZn3) 1.89 2.40 2.80 2.64 2.82 2.77 0.19", "88 (Ga2Zn) 1.79 1.91 3.62 3.34 3.79 3.63 0.33", "89 (Ga3) 1.84 1.93 5.86 5.45 6.05 5.87 0.59", "90 (InGaZn) 1.84 2.05 -4.73 -4.43 -4.94 -4.73 0.94", "91 (In2Zn) 1.89 2.09 -3.18 -2.95 -3.37 -3.16 0.93", "92 (InGaZn) 1.87 2.04 5.27 4.83 5.47 5.26 0.40", "93 (InZn2) 1.86 2.11 3.57 3.14 3.79 3.59 0.67", "94 (In2GaZn) 1.86 2.53 -3.69 -3.43 -3.81 -3.69 0.65", "95 (InGa2Zn) 1.83 2.29 -3.51 -3.30 -3.59 -3.51 0.43", "96 (In2GaZn) 1.88 2.21 2.89 2.74 3.01 2.88 0.32", "97 (In2Zn) 1.97 2.14 -3.58 -3.24 -3.87 -3.58 0.48", "98 (In2Zn) 1.93 2.15 4.57 4.24 4.80 4.56 0.38", "99 (InGa2Zn) 1.85 2.34 3.38 3.20 3.53 3.39 0.61", "100 (InGa2Zn) 1.85 2.36 -3.06 -2.95 -3.16 -3.08 0.49", "101 (In3Zn) 2.02 2.64 2.66 2.44 2.85 2.67 0.86", "102 (In2Ga) 1.89 2.18 4.74 4.44 4.92 4.75 0.47", "103 (InGaZn) 1.88 2.01 5.81 5.36 6.01 5.78 0.83", "104 (Ga3) 1.85 1.86 5.35 4.90 5.58 5.37 0.21", "105 (InZn2) 1.86 2.05 4.42 3.88 4.64 4.41 0.24", "106 (Ga2) 1.76 1.79 -5.42 -4.95 -5.69 -5.43 0.64", "107 (Ga2Zn) 1.84 1.95 5.53 5.20 5.72 5.53 0.65", "108 (In3Zn) 1.91 2.41 2.59 2.41 2.66 2.58 0.73", "109 (In3) 2.09 2.21 5.79 5.15 6.14 5.78 0.18", "110 (Ga2Zn) 1.81 2.05 5.48 5.10 5.66 5.49 0.46", "111 (In2Zn2) 1.94 2.17 1.84 1.72 1.94 1.83 0.71", "112 (Ga2Zn) 1.81 1.97 5.18 4.79 5.34 5.19 0.83", "113 (InGa2) 1.85 2.18 4.33 4.05 4.52 4.33 0.39", "114 (InZn3) 1.92 2.38 4.03 3.71 -4.25 4.00 0.98", "115 (InGa2) 1.86 2.17 2.93 2.68 3.06 2.94 0.42", "116 (In2Ga) 1.81 2.31 5.49 5.10 5.74 5.50 0.36", "117 (Ga2Zn2) 1.88 2.17 2.23 2.10 2.34 2.24 0.64", "118 (GaZn3) 1.85 2.43 4.13 3.86 4.19 4.12 0.30", "119 (Ga2Zn) 1.83 1.95 3.85 3.51 4.08 3.86 0.65", "120 (In2Ga) 1.82 2.23 4.59 4.10 4.86 4.60 0.93", "121 (Ga2Zn) 1.82 1.98 4.69 4.25 4.90 4.71 0.61", "122 (In4) 2.06 2.64 2.58 2.39 2.71 2.59 0.84", "123 (InGaZn) 1.83 2.13 4.70 4.29 4.92 4.70 0.28", "124 (InGa2) 1.84 2.13 4.79 4.49 4.91 4.80 0.54", "125 (In2Ga) 1.80 2.20 4.33 3.92 4.57 4.34 0.65", "126 (In3Zn) 1.96 2.35 2.86 2.62 3.04 2.85 0.36", "127 (InGa2) 1.81 2.23 5.24 4.84 5.45 5.23 0.39", "128 (GaZn2) 1.86 1.96 4.42 4.15 4.58 4.40 0.31", "129 (In2Zn) 1.85 2.10 4.84 4.26 5.10 4.83 0.44", "130 (InGa2) 1.86 2.23 5.75 5.36 5.96 5.75 0.14", "131 (InGa2Zn) 1.93 2.27 1.03 1.03 0.98 1.04 0.19", "132 (InZn2) 1.87 2.00 5.13 4.61 5.38 5.13 0.64", "133 (InGa2) 1.82 2.29 4.69 4.28 4.90 4.72 0.28", "134 (In2Ga) 1.82 2.29 4.33 3.99 4.54 4.34 0.89", "135 (InGaZn) 1.83 2.14 4.69 4.29 4.88 4.70 0.28", "136 (In2GaZn) 1.83 2.35 -2.24 -2.13 -2.28 -2.24 0.61", "137 (InGaZn) 1.80 2.10 5.55 5.12 5.73 5.54 0.29", "138 (In2Zn) 1.89 2.06 3.99 3.62 4.22 3.99 0.08", "139 (In2GaZn) 1.88 2.32 -3.14 -2.85 -3.33 -3.13 0.70", "140 (Ga2Zn) 1.82 2.03 3.98 3.75 4.05 4.00 0.67", "141 (Ga2Zn) 1.82 2.14 -5.70 -5.26 -5.96 -5.73 0.69", "142 (InZn2) 1.87 2.02 5.31 4.78 5.53 5.30 0.56", "143 (InGa2) 1.83 2.17 4.98 4.63 5.17 4.99 0.90", "144 (In2Zn2) 1.96 2.22 2.78 2.57 2.95 2.78 0.86", "145 (InGa2) 1.85 2.08 6.12 5.68 6.34 6.12 0.26", "146 (In3) 2.05 2.16 5.01 4.65 5.26 5.01 0.32", "147 (In3) 2.05 2.18 3.02 2.85 3.11 3.00 0.81", "148 (In2Ga2) 2.02 2.24 -3.12 -2.94 -3.23 -3.10 0.52", "149 (InGaZn) 1.82 2.17 4.27 4.00 4.35 4.28 0.09", "150 (InGa2) 1.87 2.09 4.74 4.37 4.93 4.75 0.47", "151 (InGa2) 1.79 2.26 -5.41 -5.07 -5.58 -5.42 0.78", "152 (InGaZn2) 1.84 2.18 2.90 2.72 3.06 2.91 0.08", "153 (GaZn2) 1.82 1.96 4.53 4.21 4.66 4.52 0.46", "154 (In2Zn2) 1.89 2.38 -2.21 -2.00 -2.19 -2.20 0.86", "155 (InZn2) 1.91 2.11 1.90 1.74 1.99 1.90 0.29", "156 (Ga2Zn) 1.80 1.95 5.10 4.69 5.28 5.11 0.82", "157 (In2Zn2) 1.93 2.28 -2.28 -2.11 -2.36 -2.27 0.56", "158 (Ga2Zn) 1.83 1.93 4.15 3.81 4.33 4.15 0.54", "159 (InGaZn2) 1.90 2.15 1.56 1.53 1.57 1.54 0.78", "160 (GaZn2) 1.80 1.95 -3.62 -3.36 -3.78 -3.61 0.97", "161 (In2Ga) 1.79 2.12 5.09 4.62 5.35 5.07 0.32", "162 (Ga2Zn) 1.84 1.98 5.18 4.84 5.34 5.18 0.29", "163 (In3Zn) 2.10 2.29 1.14 0.99 1.21 1.13 0.60", "164 (InGaZn) 1.88 2.06 -4.52 -4.28 -4.74 -4.52 0.86", "165 (InGa2Zn) 1.88 2.22 2.23 2.06 2.41 2.25 0.76", "166 (In2Ga) 1.89 2.10 5.40 4.94 5.70 5.40 0.52", "167 (In3Zn) 2.10 2.33 4.07 3.86 4.24 4.05 0.19"], "mean_size_of_C_Q_MHz": {"all": {"r²SCAN": 4.03, "LAK": 3.72, "HSE06": 4.2, "semicore r²SCAN": 4.03}, "the 63 with 3 metals": {"r²SCAN": 4.71, "LAK": 4.33, "HSE06": 4.91, "semicore r²SCAN": 4.71}, "the 32 with 4 metals": {"r²SCAN": 2.66, "LAK": 2.47, "HSE06": 2.77, "semicore r²SCAN": 2.65}}}, "run_times": ["r²SCAN ground state, with core levels and field gradients, in VASP (168 atoms): 925 s on 16 vCPUs (Intel Xeon).", "LAK ground state, with core levels and field gradients, in VASP (168 atoms): 799 s on 16 vCPUs (AMD EPYC).", "HSE06 ground state, with core levels and field gradients, in VASP (168 atoms): 2,694 s on 16 vCPUs (Intel Xeon).", "semicore r²SCAN ground state, with core levels and field gradients, in VASP (168 atoms): 1,822 s on 16 vCPUs (Intel Xeon)."]}